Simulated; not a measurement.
{"formula": "Bi2ZnTiO6", "space_group": "Amm2", "property": "spin–orbit splittings at the band edges", "method": {"name": "r²SCAN with spin–orbit coupling", "program": "dft", "known_error": "In our tests on 11 semiconductors with no atom heavier than tellurium, r²SCAN's split-off energies were typically 5% under the measured ones (in Carrier and Wei, arXiv:cond-mat/0403409), while its gaps are usually too narrow, and its spin splittings have had only one test against measurement (Sakano et al., arXiv:1205.3005)."}, "notes": ["The bands, and so the gap, were made self-consistent with spin–orbit coupling, with no atom moved.", "Coordinates of k are in the reciprocal axes of the conventional cell.", "The remaining notes are on the crystal's structure and ground state.", "With spin–orbit coupling a gap in r²SCAN is usually too narrow, so it needn't be nearer the real one than the gap without."], "values": {"r²SCAN_gap_without_the_coupling_eV": 3.19, "r²SCAN_gap_with_the_coupling_eV": 2.9, "valence_top_at": "near k = (0, 0.48, 0.34)", "conduction_bottom_at": "near k = (0.04, 0.5, 0.5)", "valence_spin_splitting_meV": 22, "conduction_spin_splitting_meV": 34, "conduction_spin_splitting_coefficient_α_eV_Å": 0.48}, "structure": {"cell": {"a": 7.435, "b": 5.894, "c": 6.342}, "sites": [["Bi", "4c", 0.2314, 0, 0], ["Zn", "2a", 0, 0, 0.426], ["Ti", "2b", 0.5, 0, 0.4308], ["O", "4c", 0.2588, 0, 0.3328], ["O", "4d", 0, 0.2211, 0.0871], ["O", "4e", 0.5, 0.2475, 0.5985]], "relaxed_in": "r²SCAN", "starting_structure": "a calculated one from the Materials Project"}, "ground_state": {"method": "r²SCAN", "program": "dft", "energy_above_hull_meV_per_atom": 53, "magnetic_order": "none"}, "notes_on_the_results": {"notes": ["Without the coupling, neither edge is a threefold level that lies clear of the other bands, so no split-off energy is given.", "Spins at the valence edge: the band's two branches lie 22 meV apart. The edge lies 0.157 Å⁻¹ from the zone-boundary point k = (0, 0.5, 0.5), where time reversal makes them meet, and 13 meV higher than the band there. The mean of the two branches is higher at the edge too, and without the coupling the edge already lies 0.12 Å⁻¹ from that point. So it has been moved by something besides the splitting, and no linear coefficient describes it. Close to that point the band's branches part by 2αk, with α of 0.10 eV Å roughly along [0 1 1], under 0.05 along [1 0 0], and next to nothing at right angles to both, which doesn't count as the edge's.", "Spins at the conduction edge: the band's two branches lie 34 meV apart. The edge lies 0.035 Å⁻¹ from the zone-boundary point k = (0, 0.5, 0.5), where time reversal makes them meet, and 6.4 meV lower than the band there. Near that point they part by 2αk, with a linear coefficient α of 0.48 eV Å along [1 0 0], 0.34 roughly along [0 1 2], and next to nothing at right angles to both. The spins mix Rashba's pattern with Dresselhaus's. Their component along any one axis makes up at most 65% of their squared length, with each direction of k weighted by its splitting squared. The points that are equivalent to it, or nearly, have other axes, and over them all the share is 51%. Rashba's pattern makes up 78% of the spins' squared length, with the same weights.", "The remaining notes are on the crystal's structure and ground state.", "Another structure of this formula, one from the Materials Project in space group Cm, lies 18 meV per atom below the crystal.", "Without spin–orbit coupling, a wide gap in r²SCAN of an oxide of Bi is typically within about 10% of the measured edge of absorption."]}, "run_times": {"this_property": ["r²SCAN+SOC single point with band energies (10 atoms, 72 k-points, with a search for the band edges over many further k-points): 21 s on 16 vCPUs (AMD EPYC)."]}}